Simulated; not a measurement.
{"material": "amorphous Ge₂₈Sb₂₇Te₃₉Se₆", "nominal_atomic_percent": {"Ge": 28.0, "Sb": 27.0, "Se": 6.0, "Te": 39.0}, "how_its_cells_were_made": "A learned potential (a NEP) cooled 6 melts of about 100 atoms (starting temperature 1200 K) at 0.7 to 2.1 K/ps, under 0.3 GPa, and another, PET-MAD, annealed them. VASP, in r²SCAN+rVV10 without spin, then relaxed each glass's atoms and volume at 0 K. The melts were cooled under a load, which was chosen to bring six trial glasses near their measured densities. So fast a quench leaves more disorder than a real glass has, and the composition may really crystallise or unmix.", "cell": "Number 2 of 6. One cell's values scatter about the glass's.", "atoms_in_the_cell": {"Ge": 29, "Sb": 28, "Se": 6, "Te": 40}, "structure": {"method": "A learned potential's quench, last relaxed in r²SCAN+rVV10 by our DFT code.", "cubic_cell_side_angstrom": 14.81, "positions_angstrom": {"Ge": [[13.6, 0.14, 4.91], [6.98, 9.07, 8.1], [5.99, 14.71, 4.83], [0.87, 5.43, 7.16], [13.3, 2.37, 8.49], [4.09, 9.95, 12.54], [5.26, 14.59, 2.49], [7.57, 8.13, 10.32], [11.24, 1.96, 2.73], [12.81, 2.19, 6.06], [10.74, 10.5, 12.83], [0.15, 9.73, 12.49], [3.35, 11.68, 4.66], [11.62, 9.08, 5.42], [11.49, 7.47, 1.34], [1.98, 1.05, 0.32], [12.89, 12.58, 5.14], [12.65, 5.45, 4.44], [9.57, 4.53, 10.85], [13.25, 9.2, 3.38], [12.06, 1.74, 10.58], [13.2, 13.44, 1.39], [1.24, 9.25, 9.43], [4.43, 13.77, 7.77], [9.68, 6.88, 10.18], [11.75, 10.6, 1.86], [8.19, 5.56, 6.58], [5.83, 13.46, 11.12], [0.74, 9.61, 7.02]], "Sb": [[9.63, 14.65, 2.97], [8.05, 0.29, 0.58], [3.62, 8.09, 10.12], [9.6, 0.54, 10.18], [1.35, 3.57, 10.79], [13.35, 12.84, 9.48], [11.91, 14.77, 14.02], [13.2, 10.99, 7.26], [6.06, 8.54, 13.92], [5.92, 6.65, 11.78], [4.06, 6.12, 7.82], [1.26, 0.58, 5.95], [5.84, 2.1, 1.25], [6.38, 12.31, 1.34], [9.29, 11.87, 9.45], [13.93, 0.46, 12.01], [14.24, 7.74, 10.71], [4.43, 1.11, 13.73], [3.24, 4.37, 4.13], [7.61, 8.82, 3.13], [9.88, 2.1, 13.99], [13.81, 1.17, 2.5], [2.37, 11.8, 1.18], [5.12, 2.32, 10.01], [7.09, 6.14, 1.95], [3.28, 9.31, 6.11], [9.23, 7.0, 14.44], [0.23, 7.62, 2.07]], "Se": [[8.76, 10.43, 7.35], [11.05, 3.37, 4.77], [14.12, 4.6, 8.98], [10.45, 3.62, 1.19], [3.02, 3.72, 8.69], [0.38, 0.87, 8.47]], "Te": [[14.73, 11.46, 3.52], [1.27, 11.51, 10.8], [7.87, 4.57, 12.89], [5.02, 9.98, 2.36], [9.96, 13.2, 12.79], [4.7, 10.39, 8.61], [13.97, 7.5, 6.85], [1.96, 12.77, 6.83], [11.93, 10.43, 10.32], [10.31, 7.1, 3.8], [6.42, 7.64, 5.99], [2.12, 7.08, 4.18], [0.04, 2.5, 13.77], [11.09, 14.01, 7.93], [2.14, 9.11, 14.16], [2.55, 3.64, 1.56], [0.58, 13.43, 14.5], [0.07, 3.66, 5.21], [5.89, 12.2, 5.53], [3.47, 14.78, 10.28], [9.34, 2.99, 8.73], [2.66, 14.35, 2.79], [4.43, 12.47, 14.06], [6.96, 0.93, 12.1], [11.9, 3.98, 11.92], [7.78, 10.42, 11.53], [1.52, 6.18, 11.9], [3.99, 3.59, 12.4], [4.67, 6.55, 0.61], [13.35, 5.32, 1.8], [11.14, 7.5, 12.34], [9.3, 9.84, 0.83], [10.49, 6.68, 7.74], [6.55, 5.03, 8.72], [4.58, 1.38, 6.45], [13.16, 10.65, 14.16], [10.59, 11.47, 4.29], [6.07, 4.61, 4.15], [8.32, 0.94, 5.18], [7.17, 13.88, 8.79]]}}, "density": {"method": "The volume that VASP's r²SCAN+rVV10 gave after the learned potential's quench.", "known_error": "It was about 4% under the measured density in 32 chalcogenide glasses and films.", "g_per_cm3": 5.67}, "thermal_conductivity": {"method": "Calculated by the harmonic theory of Allen and Feldman, in r²SCAN+rVV10 without spin, by our plane-wave PAW DFT code. That relaxed the cell's atoms again at its volume, to 0.003 eV/Å, and found its force constants by perturbation theory, at 300 eV and Γ. They were interpolated to 4×4×4 wavevectors. The long-ranged forces of the Born charges are left out in this cell, where the filled and empty levels at that k-point, which may be a defect's, lie within 0.5 eV, and the levels there are smeared by 0.05 eV. A mode's diffusivity sums its couplings to the others by the heat flux, and we gave that sum's delta function a Gaussian's standard deviation of 0.3 meV, which is four spacings of the lower half of the modes. The modes have Bose–Einstein statistics, and the structure is frozen at every temperature. Anharmonicity, the long free paths of sound waves, any electrons' heat and a film's interfaces are left out.", "known_error": "It usually reads low, and it failed its check on changes. For about 35 chalcogenide glasses and films at room temperature, it gave a median of about 0.75 of the measured value, and 0.6 to 1.15 for eight in ten. Most bulk selenides read about 0.7, as did Ge₂Sb₂Te₅, the best-measured film, while one laboratory's films and two Te-rich glasses mostly read high. It followed the changes among bulk Ge–Ga–Se glasses, but among like tellurides it did worse than assuming none. Other temperatures are unchecked, and many such glasses soften or crystallise below 600 K.", "cautions": ["Some of these results are doubtful; see the notes after them."], "at_300_k_w_per_m_k": 0.17, "along_x_y_and_z_at_300_k_w_per_m_k": [0.173, 0.168, 0.168], "by_temperature_w_per_m_k": {"100 K": 0.158, "150 K": 0.165, "200 K": 0.168, "250 K": 0.169, "300 K": 0.17, "400 K": 0.17, "500 K": 0.171, "600 K": 0.171}, "notes_on_the_results": {"cautions": ["In this cell, some interpolated modes away from Γ are imaginary, and are left out.", "In this cell, halving or doubling the Gaussian changes the value at 300 K by 10%.", "In this cell, halving or doubling the Gaussian changes the value at 100 K by 11%."]}}, "notes_on_the_results": {"remarks": ["2 of the 6 melts showed Bragg peaks at first, and ended amorphous only when cooled again, faster."]}, "run_times": ["r²SCAN+rVV10 relaxation, perturbation theory and Allen–Feldman sums in our DFT code (103 atoms): 3,240 s on 16 vCPUs (AMD EPYC)."]}